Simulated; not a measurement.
{"formula": "MgGa6Sn", "space_group": "Amm2", "property": "Bader charges", "method": {"name": "r²SCAN, with Bader's analysis of the density", "program": "our DFT code", "known_error": "In our tests on over 100 crystals, our DFT code's and VASP's mean charges of an element differed by 0.01 e in the median, and by about 0.3 e at most, in perchlorates, where our DFT code's match a calculation with all the electrons."}, "notes": ["Sites are numbered by element in the order of the structure's list, and are given only where an element's atoms differ by 0.05 e or more.", "A Bader charge is not an oxidation state: in a salt it's usually smaller, and in an alloy it also counts how the atoms share the space.", "Our own script averages the atoms' charges, and gives any maximum of the density on a bond between two like atoms of a non-metal or metalloid to those atoms.", "Electrons between the atoms, as in an electride, count as an atom's unless the density has a maximum there.", "The values leave out spin–orbit coupling.", "The remaining notes are on the crystal's structure and ground state.", "r²SCAN puts grey tin, the reference for Sn, about 0.1 eV per atom too far below white tin, the metal (against the real difference in Mehl et al., arXiv:2010.07168). So a metal's formation energy can be about 0.1 eV too high for each Sn atom, as our fit to measured intermetallics also finds, with a wide scatter. That changes its energy above the hull only where elemental Sn is a competing phase."], "caution": "The crystal's structure or ground state is in some doubt; see the notes after the results.", "structure": {"cell": {"a": 3.859, "b": 9.32, "c": 8.623}, "sites": [["Mg", "2a", 0, 0, 0], ["Ga", "2a", 0, 0, 0.4697], ["Ga", "2b", 0.5, 0, 0.2481], ["Ga", "4d", 0, 0.2377, 0.2905], ["Ga", "4e", 0.5, 0.2598, 0.538], ["Sn", "2b", 0.5, 0, 0.7233]], "relaxed_in": "r²SCAN", "starting_structure": "a calculated one from the Alexandria database"}, "values": {"mean_charges_e": {"Mg": 1.55, "Ga": -0.21, "Sn": -0.28}, "charges_of_unlike_sites_e": {"Ga1": -0.02, "Ga2": -0.36, "Ga3": -0.18, "Ga4": -0.26}, "mean_basin_volumes_Å3": {"Mg": 6.8, "Ga": 20.3, "Sn": 26.7}}, "ground_state": {"method": "r²SCAN", "program": "our DFT code", "energy_above_hull_meV_per_atom": 148, "magnetic_order": "none"}, "notes_on_the_results": {"notes": ["The remaining notes are on the crystal's structure and ground state.", "The crystal's relaxation moved far from the starting structure."]}, "run_times": {"this_property": ["Our DFT code, r²SCAN single point with Bader charges (8 atoms, 576 k-points): 39 s on 4 vCPUs (AMD EPYC)."]}}